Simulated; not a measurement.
{"formula": "Y7AgS5", "space_group": "Cmcm", "property": "relaxed structure and formation energy", "method": {"name": "r²SCAN", "program": "dft", "known_error": "On compounds other than oxides and halides in our tests, it missed measured formation enthalpies by 0.06 eV per atom and volumes by 1.6% on average. Its competing phases and elements may have used any of our builds. Put on one zero, their energies agreed within 0.13 meV per atom in nine of ten, but about one magnetic run in fifty ended in another state."}, "notes": ["A learned potential took the relaxation's first steps, and DFT finished it. No distortion of lower symmetry was looked for, except any that an order of spins or orbitals brings, so the crystal may be unstable against one.", "The hull is built from a list of measured and predicted phases of these elements, in the same method. Most of those were relaxed by a learned potential and then loosely by DFT, which in a few left the potential's cell as it was.", "In our tests the cohesive energies of 22 transition metals missed by 0.4 eV per atom on average, and a compound carries its elements' errors in proportion.", "The states at the Fermi level are averaged over about 0.1 eV.", "A label such as Y1 counts that element's sites, in the structure's order.", "The formation energy is relative to fcc Ag, hcp Y (ferromagnetic in r²SCAN, unlike the real metal; the moments lower that metal by about 40 meV per Y atom) and orthorhombic S₈.", "Our list of phases has no other structure of this formula, so none was compared."], "values": {"formation_energy_eV_per_atom": -1.817, "energy_above_hull_meV_per_atom": 2, "cohesive_energy_eV_per_atom": 5.39, "band_gap_eV": 0.0, "states_at_fermi_level_per_eV_per_atom": 0.52, "unenhanced_sommerfeld_coefficient_mJ_per_K2_per_mol_of_atoms": 1.23, "density_g_per_cm3": 4.97, "volume_Å3_per_atom": 22.89, "magnetic_order": "none", "dimensions_of_bonding": 3, "is_polar": false, "nearest_neighbours_Å": {"Y–S": 2.71, "Ag–Y": 3.0}, "neighbours": {"Ag": "8 Y (2 at 3.00, 4 at 3.02 and 2 at 3.62 Å)", "Y1": "2 S at 2.76 Å and 2 Ag at 3.00 Å", "Y2": "5 S (2 at 2.73, 2 at 2.78 and 1 at 2.83 Å) and 1 Ag at 3.62 Å [YS₅ square pyramid]", "Y3": "3 S (1 at 2.74 and 2 at 2.75 Å), 2 Ag at 3.02 Å and 1 Y at 3.56 Å", "Y4": "6 S (1 at 2.71, 3 at 2.76 and 2 at 2.77 Å) [YS₆ octahedron]", "S1": "6 Y (4 at 2.77 and 2 at 2.83 Å)", "S2 and S3": "6 Y at 2.71 to 2.78 Å"}, "shortest_distances_of_other_pairs_Å": {"Ag–Ag": 3.91}, "lowest_mixture_of_other_formulas": [{"formula": "Y6AgS4", "space_group": "Cmcm", "share_of_atoms": 0.846, "formation_energy_eV_per_atom": -1.738, "structure_is_from": "Alexandria"}, {"formula": "YS", "space_group": "Fm-3m", "share_of_atoms": 0.154, "formation_energy_eV_per_atom": -2.264, "structure_is_from": "the Materials Project"}], "energy_above_that_mixture_meV_per_atom": 2}, "structure": {"cell": {"a": 3.912, "b": 12.889, "c": 23.602}, "sites": [["Ag", "4c", 0, 0.2033, 0.25], ["Y", "4c", 0, 0.5272, 0.25], ["Y", "8f", 0, 0.0903, 0.1094], ["Y", "8f", 0, 0.183, 0.6746], ["Y", "8f", 0, 0.3632, 0.0365], ["S", "4a", 0, 0, 0], ["S", "8f", 0, 0.2746, 0.5699], ["S", "8f", 0, 0.4532, 0.1402]], "relaxed_in": "r²SCAN", "before_relaxation": {"source": "a guess, made by putting other elements into another crystal's structure, and relaxing or resizing it with learned potentials", "space_group": "Cmcm", "cell": {"a": 3.913, "b": 12.938, "c": 23.616}, "sites": [["Ag", "4c", 0, 0.2006, 0.25], ["Y", "4c", 0, 0.5254, 0.25], ["Y", "8f", 0, 0.0912, 0.1114], ["Y", "8f", 0, 0.1831, 0.6753], ["Y", "8f", 0, 0.3622, 0.0355], ["S", "4a", 0, 0, 0], ["S", "8f", 0, 0.2752, 0.5705], ["S", "8f", 0, 0.4531, 0.1395]]}}, "notes_on_the_results": {"notes": ["Through its 2 to 6 S, each Y shares edges with 0 to 12 Y, and corners with 6 to 10 Y (Y–S–Y 87 to 180°). That count leaves out Ag.", "The relaxed crystal is itself among the listed phases, one built by analogy with a form of Y₇CuS₅.", "No lower state came from starting with parallel spins."]}, "run_times": {"relaxation_and_ground_state": ["The learned potential PET-MAD, first guess at the structure, which DFT may not use (26 atoms): 13 s on 4 vCPUs (AMD EPYC).", "r²SCAN single point, 2 runs (26 atoms): 24 s (54 k-points, light settings) and 58 s (20 k-points, spin-polarised) on 4 vCPUs (AMD EPYC).", "r²SCAN single point, 3 runs (26 atoms): from 20 s (216 k-points) to 21 s (54 k-points, spin-polarised, light settings) on 16 vCPUs (AMD EPYC), summing to 62 s.", "r²SCAN relaxation (26 atoms, 80 k-points, 5 steps): 33 s on 16 vCPUs (AMD EPYC).", "r²SCAN single point with band energies (26 atoms, 80 k-points, bands at 90 k-points): 37 s on 16 vCPUs (AMD EPYC).", "Together these used 42 vCPU-minutes."]}}